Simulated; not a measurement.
{"step": "Mo((CH3)3CN)(N(CH3)2)2* → Mo(N(CH3)2)2* + (CH3)3CN*", "face": "tetragonal MoSi₂(112)", "about": "Part of a network of reactions for the thermal atomic layer deposition of MoSi2 on itself. The slab was cut from the crystal at rev-vdW-DF2's lattice (a = 3.215, c = 7.867 Å), and is 8.3 Å thick, with its lowest 57% of atoms held and Si outermost. In rev-vdW-DF2 it had the lowest surface energy of 19 endings of 9 low-index faces that aren't polar, each in its smallest cell, at chemical potentials midway between those of the film's equilibria with its two neighbouring solids. In rev-vdW-DF2's tests of this slab with Cl, CO and an adatom, a finer k-mesh than the energies' moved an energy of adsorption by up to 0.02 eV (1.8%), a wider cell (where the site was the same) by 0.03 eV (2.3%), and more held layers by 0.09 eV (7.4%), where the percentages are of those energies' mean size. Its outer atoms shift off their symmetric places, in patterns that lie within 0.02 eV a cell of one another. The film is taken to be this form of the crystal, though it may grow in another, or be amorphous.", "method": "Plane-wave PAW DFT in our DFT code. rev-vdW-DF2 made the structures and vibrations, from starts that learned potentials proposed, and r²SCAN+rVV10, optB88-vdW and RPBE are single points on those structures. optB88-vdW is close kin to rev-vdW-DF2, so their agreement shows little, and RPBE has no dispersion, so it binds large fragments too weakly. A star marks what is adsorbed. Each fragment is alone in its cell on a clean face, where a film that grows is crowded and rough. Energies are electronic, with no zero-point energy unless they say so. The slab is Mo32Si80, with its lowest 64 atoms held, in a cell of 1.65 nm² by 27.5 Å, with a dipole correction. Its k-mesh is 2×2 shifted for structures and 2×2 shifted for energies, which are extrapolated from a Gaussian smearing of 0.2 eV. Each energy had a search for lower electronic states. rev-vdW-DF2's also tested for a magnet, and the other methods have spin only where it found one. Wavenumbers are with the slab held still, so by the reduced mass the stretch of a bond to one of its atoms is too low, by up to about half where that atom is much the lighter. Reactants and products are each at their lowest found, and apart, from runs that aren't among those timed here. Atoms count as bonded within 1.22 times the sum of their covalent radii plus 0.1 Å, and hollows of different stacking aren't told apart.", "search": "The learned potential PET-MAD began 18 scans and 40 guesses with the bonds half made, and refined the lowest, which it also tried at 24 other places. Another learned potential climbed from 32 copies of the lowest tops. A second search began from a low pose of Mo((CH3)3CN)(N(CH3)2)2* that DFT had relaxed, and DFT also tried pulling that apart. DFT tried 3 of the lowest paths, and a lower one may exist. Moves between sites and conformers are taken to be faster than the step. One calculator jumped between all these structures, which is the likely cause of any warning on its trajectory's energy.", "known_errors": ["Against 15 barriers of small molecules on Ru, Rh, Ir and NiAl, derived from measurements (three are those of functionals that match molecular beams, one of them RPBE), the mean absolute error was 0.41 eV (46% of the mean size) in rev-vdW-DF2, 0.50 (55%) in r²SCAN+rVV10, 0.35 (39%) in optB88-vdW and 0.16 (18%) in RPBE. On average rev-vdW-DF2 put the 7 from the gas 0.56 eV (77%) too low, the 5 splittings on the surface 0.29 eV (31%) too low and the 3 recombinations 0.28 eV (22%) too high. In rev-vdW-DF2, 29 differences between them of over 0.2 eV (0.87 on average) were 58% off, and 86% had the right sign. So rev-vdW-DF2 missed our pass mark (0.2 eV and 25%, with differences under 50% off and 85% right in sign). RPBE met it. Trends between faces are barely tested. No measured case had a halogen, a precursor or a large ligand, or was on Mo or a silicide.", "In all 26 whole reactions that were checked against tabulated enthalpies (of metal halides, carbonyls and RuO₄), all four methods put the way from the gaseous precursor to the film too far uphill, by a mean 1.6 to 1.9 eV a molecule (47% to 57% of the mean size). Their spread doesn't show this error, and how it's shared among the steps is unknown.", "A random 162 steps were searched again on PET-MAD alone, about three times as hard and from another seed. In rev-vdW-DF2 its top was over 0.1 eV lower (about 14% of a typical barrier) in 24, and that much higher in 11. Only 10 of the lower ones were converged saddles that lead to the products, and those were at most 0.5 eV lower.", "As a test of the program alone, VASP made r²SCAN+rVV10 single points on the same structures for 1099 steps of smaller fragments without spin. Its barriers differed from our DFT code's by a mean 0.004 eV (0.6% of their mean size), and by at most 0.03."], "outcome": "The top is a saddle that was converged on DFT's forces, with a negative curvature along its mode. DFT relaxations from its two sides gave the structures before and after it. Those could stop at 0.05 eV/Å, so either may be a shelf and no true minimum.", "top_above_the_reactants_eV": {"rev-vdW-DF2": 0.95, "r²SCAN+rVV10": 1.02, "optB88-vdW": 0.95, "RPBE": 1.12, "range": "0.17 eV, 17% of their mean size (0.07 eV without RPBE)"}, "reaction_energy_eV": {"rev-vdW-DF2": -0.84, "r²SCAN+rVV10": -0.93, "optB88-vdW": -0.78, "RPBE": -0.63, "range": "0.30 eV, 38% of their mean size (0.15 eV without RPBE)", "signs": "agree"}, "rates": {"about": "By transition-state theory, at kT/h over the highest in free energy of the top and the two sides, with no tunnelling, diffusion or count of equivalent paths. Where two fragments meet, a constant is per site, and is to be multiplied by both coverages. The adsorbate's atoms vibrate harmonically on a rigid slab, with imaginary modes and those under 50 cm⁻¹ raised to that, which understates the entropy of what is loosely bound.", "°C": [200, 300, 400], "forward": {"rev-vdW-DF2_zero_point_change_to_the_top_eV": -0.07, "rev-vdW-DF2_prefactor_over_the_top_at_300_°C_per_s": "6.5e+12", "log10_rate_constant_per_s": {"rev-vdW-DF2": [3.4, 5.1, 6.2], "r²SCAN+rVV10": [2.6, 4.4, 5.7], "optB88-vdW": [3.3, 5.0, 6.2], "RPBE": [1.5, 3.5, 4.9], "range": [1.9, 1.6, 1.3], "range_without_RPBE": [0.8, 0.7, 0.5]}}, "backward": {"rev-vdW-DF2_zero_point_change_to_the_top_eV": -0.03, "rev-vdW-DF2_prefactor_over_the_top_at_300_°C_per_s": "1.0e+13", "log10_rate_constant_per_s": {"rev-vdW-DF2": [-5.7, -2.4, -0.1], "r²SCAN+rVV10": [-7.5, -3.9, -1.4], "optB88-vdW": [-5.2, -2.0, 0.3], "RPBE": [-5.4, -2.1, 0.2], "range": [2.3, 1.9, 1.7], "range_without_RPBE": [2.3, 1.9, 1.7]}}}, "in_rev-vdW-DF2": {"apart": {"Mo((CH3)3CN)(N(CH3)2)2*": "Mo to 2 Mo and 5 Si; N to 1 Si (×2)", "Mo(N(CH3)2)2*": "Mo to 2 Mo and 5 Si; N to 1 Si (×2)", "(CH3)3CN*": "N to 1 Mo and 2 Si"}, "along_the_path": {"before": {"eV_against_the_top_on_the_structures_mesh": -0.51, "parting_Mo1–N15_Å": 1.99, "bonded": "Mo to 2 Mo and 5 Si; N to 1 Si (×3)"}, "top": {"eV_against_the_top_on_the_structures_mesh": 0.0, "parting_Mo1–N15_Å": 2.28, "bonded": "Mo to 2 Mo and 5 Si; N to 1 Si (×3)"}, "after": {"eV_against_the_top_on_the_structures_mesh": -1.17, "parting_Mo1–N15_Å": 3.41, "bonded": "Mo to 2 Mo and 5 Si; N to 2 Si; N to 1 Si (×2)"}}, "at_the_top": {"bonds_to_the_slab_Å": {"Mo1–Si(s)": [2.42, 2.47, 2.49, 2.54, 2.6], "Mo1–Mo(s)": [3.06, 3.19], "N15–Si(s)": [1.81], "N20–Si(s)": [1.82], "N29–Si(s)": [1.81]}, "own_bonds_Å": {"C2–C6": 1.54, "C6–C7": 1.54, "C6–C11": 1.53, "Mo1–N15": 2.28, "C6–N15": 1.48, "Mo1–N20": 2.43, "C16–N20": 1.47, "N20–C21": 1.47, "Mo1–N29": 2.61, "C25–N29": 1.47, "N29–C30": 1.47}, "bader_charge_e": -1.96, "bader_charges_e": {"Mo1": 0.52, "C2": 0.02, "C6": 0.36, "C7": 0.02, "C11": 0.01, "N15": -1.4, "C16": 0.32, "N20": -1.35, "C21": 0.31, "C25": 0.32, "N29": -1.36, "C30": 0.31}, "work_function_eV": {"clean": 4.59, "with_it": 3.82}, "d_band_centre_of_the_bonded_atoms_when_clean_eV": -0.28, "largest_move_of_a_slab_atom_Å": 0.38, "wavenumbers_cm-1": "140i 50 71 82 89 97 104 125 155 158 170 187 206 210 221 229 242 254 263 267 273 281 288 288 294 319 344 369 373 390 443 472 510 514 531 768 883 893 905 910 922 924 1003 1006 1021 1023 1073 1076 1115 1122 1128 1130 1147 1187 1192 1209 1214 1326 1332 1359 1380 1381 1403 1405 1410 1416 1420 1423 1423 1430 1432 1435 1439 1442 1442 1449 1455 1459 2880 2884 2891 2893 2917 2926 2944 2944 2952 2953 2970 2982 2992 2996 3001 3003 3011 3014 3019 3021 3047", "structure_Å": "Mo1 0.00 0.00 0.70; C2 -1.75 -3.37 3.29; H3 -2.33 -4.01 2.61; H4 -2.15 -3.49 4.31; H5 -0.70 -3.71 3.28; C6 -1.84 -1.89 2.85; C7 -1.09 -1.03 3.87; H8 -1.60 -1.04 4.84; H9 -1.03 0.01 3.52; H10 -0.06 -1.39 4.01; C11 -3.32 -1.49 2.85; H12 -3.74 -1.58 3.86; H13 -3.44 -0.43 2.54; H14 -3.91 -2.13 2.18; N15 -1.19 -1.76 1.52; C16 2.73 0.30 2.70; H17 3.76 -0.05 2.91; H18 2.80 1.26 2.18; H19 2.21 0.44 3.66; N20 2.01 -0.69 1.89; C21 2.09 -2.02 2.52; H22 1.42 -2.71 2.00; H23 3.12 -2.40 2.48; H24 1.78 -1.95 3.57; C25 0.21 2.84 2.78; H26 -0.08 3.89 2.96; H27 1.19 2.84 2.27; H28 0.32 2.33 3.75; N29 -0.79 2.14 1.96; C30 -2.12 2.28 2.58; H31 -2.41 3.34 2.67; H32 -2.87 1.77 1.96; H33 -2.12 1.83 3.59; Si(s) -0.05 0.12 -1.77; Mo(s) 0.71 -2.30 -1.19; Mo(s) -2.46 0.89 -1.14; Si(s) 1.57 1.71 -0.48; Si(s) -1.71 -1.46 -0.19; Si(s) 2.31 -0.69 0.09; Si(s) -0.74 2.37 0.16"}}, "notes": ["Whatever has over nine atoms other than H is in a wider cell than the rest. Each energy is taken against its own cell's clean slab."], "run_times": ["a search for a fragment's poses with the learned potential PET-MAD (145 atoms): 1,657 s on 16 vCPUs (AMD EPYC).", "a search for a step's saddles with the learned potential PET-MAD, 2 runs (145 atoms): 1,711 to 2,971 s each on 16 vCPUs (AMD EPYC, Intel Xeon).", "rev-vdW-DF2 search for a saddle and its ends in our DFT code, with the learned potential PET-MAD choosing the steps, 4 runs (145 atoms): 715 to 4,626 s each on 16 vCPUs (AMD EPYC, Intel Xeon).", "rev-vdW-DF2 relaxation of a slab in our DFT code (112 atoms): 64 s on 16 vCPUs (AMD EPYC).", "rev-vdW-DF2 single point on a slab in our DFT code, with a search for lower electronic states, 3 runs (112 to 145 atoms): 41 to 309 s each on 16 vCPUs (AMD EPYC).", "r²SCAN+rVV10 single point on a slab in our DFT code, with a search for lower electronic states, 2 runs (112 to 145 atoms): 120 to 143 s each on 16 vCPUs (AMD EPYC).", "optB88-vdW single point on a slab in our DFT code, with a search for lower electronic states, 2 runs (112 to 145 atoms): 40 to 52 s each on 16 vCPUs (AMD EPYC).", "RPBE single point on a slab in our DFT code, with a search for lower electronic states, 2 runs (112 to 145 atoms): 24 to 36 s each on 16 vCPUs (AMD EPYC).", "searches for saddles and their ends with a learned potential, and not DFT (145 atoms): 40 s on one shared H100.", "rev-vdW-DF2 force constants of an adsorbate by finite differences in our DFT code, 6 runs (145 atoms): 725 to 1,089 s each on 16 vCPUs (AMD EPYC)."]}